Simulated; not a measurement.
{"formula": "InAlSb2", "space_group": "P-4m2", "property": "dielectric response", "method": {"name": "r²SCAN perturbation theory for the field, and r²SCAN+rVV10 finite displacements for the vibrations, at 0 K", "program": "dft", "known_error": "In our tests against measurements, in r²SCAN, electronic permittivities of main-group and closed-shell compounds were typically 4% too high (65 crystals), and static ones under 20 were 4% off (85, mostly measured at room temperature)."}, "notes": ["In our tests on crystals that have gaps under 1.5 eV and no Pb or Bi, the electronic permittivity was up to 40% off.", "The indices and the reflectance, at normal incidence, hold well below the gap and above the vibrations, and the polarisability is by Clausius and Mossotti's relation. A single permittivity is a mean over directions, and the single index and the reflectance follow from the mean electronic permittivity. The principal indices are listed lowest first, and the birefringence is their spread.", "Tensors have x along a and y in the plane of a and b, and a Born tensor is that of the atom at its site's listed position, with a row for each direction of the field.", "The listed frequencies are harmonic, at Γ and transverse, with each degenerate set given once. Stability away from Γ wasn't calculated.", "The static permittivity is for a cell that keeps its shape, so it leaves out any part from a piezoelectric strain.", "The values leave out spin–orbit coupling.", "The remaining notes are on the crystal's structure and ground state.", "Without spin–orbit coupling, a narrow gap in r²SCAN+rVV10 of a compound of Sb, Te, Hg or Tl can be too wide as well as too narrow.", "With spin–orbit coupling a gap in r²SCAN+rVV10 is usually too narrow, so it needn't be nearer the real one than the gap without."], "caution": "Some of these results are doubtful; see the notes after them.", "values": {"static_permittivity": 13.7, "electronic_permittivity": 12.0, "ionic_permittivity": 1.7, "refractive_index": 3.46, "principal_refractive_indices": [3.458, 3.463, 3.463], "birefringence": 0.005, "reflectance_below_the_gap": 0.304, "electronic_polarisability_Å3_per_formula_unit": 23.8, "static_permittivity_tensor": [[13.8, 0, 0], [0, 13.8, 0], [0, 0, 13.5]], "electronic_permittivity_tensor": [[12.0, 0, 0], [0, 12.0, 0], [0, 0, 12.0]], "born_charges_e": [{"site": "In", "mean": 2.21, "tensor": [[2.16, 0, 0], [0, 2.16, 0], [0, 0, 2.33]]}, {"site": "Al", "mean": 1.86, "tensor": [[1.93, 0, 0], [0, 1.93, 0], [0, 0, 1.71]]}, {"site": "Sb", "mean": -2.03, "tensor": [[-2.17, 0, 0], [0, -1.91, 0], [0, 0, -2.02]]}], "infrared_active_frequencies_cm-1": [52, 176, 178, 299, 314], "permittivity_that_each_adds": [0.19, 0.34, 0.44, 0.55, 0.19], "other_optical_frequencies_cm-1": [150], "highest_polar_longitudinal_frequency_cm-1": 322}, "structure": {"cell": {"a": 4.476, "c": 6.34}, "sites": [["In", "1a", 0, 0, 0], ["Al", "1c", 0.5, 0.5, 0.5], ["Sb", "2g", 0, 0.5, 0.2669]], "relaxed_in": "r²SCAN+rVV10", "starting_structure": "a calculated one from the Materials Project"}, "ground_state": {"method": "r²SCAN+rVV10", "program": "dft", "energy_above_hull_meV_per_atom": 8, "magnetic_order": "none"}, "notes_on_the_results": {"notes": ["The least direct gap is only 1.02 eV in r²SCAN, whose gaps are usually too narrow, so the electronic permittivity and the figures that follow from it may be too large. In our tests r²SCAN's ε∞ was 7% above measurement in GaAs, but 29% in Cu₂O, whose band edge has d states.", "Of the 1.70 that the ions add to the mean permittivity, 0.55 comes from the vibration at 299 cm⁻¹ (kinetic energy 82% Al and 18% Sb), 0.44 from that at 178 cm⁻¹ (54% Sb and 46% In) and 0.34 from that at 176 cm⁻¹ (70% In and 29% Sb). The lowest vibration that adds 0.1 or more is at 52 cm⁻¹ (65% Sb, 24% In and 11% Al), and adds 0.19. The polar vibrations' mean frequency, weighted by what each adds and taken over inverse squares, is 128 cm⁻¹.", "The lowest optical vibration's kinetic energy is 65% Sb, 24% In and 11% Al, and the highest one's 92% Al.", "The remaining notes are on the crystal's structure and ground state.", "The crystal lies 8 meV per atom above another structure of this formula, one from Alexandria in space group I-42d."]}, "run_times": {"this_property": ["r²SCAN+rVV10 finite-difference Γ-point phonons with their ground state (4 atoms, 245 k-points): 20 s on 16 vCPUs (AMD EPYC).", "r²SCAN DFPT permittivity and Born charges with their ground state (4 atoms, 245 k-points, 245-point k-mesh for the density and further k-points of its own for the field's response): 38 s on 4 vCPUs (Intel Xeon).", "Together these used 7.9 vCPU-minutes."]}}